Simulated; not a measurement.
{"formula": "ZnGa4Sn", "space_group": "C2/m", "property": "orbital make-up of the electronic states", "method": {"name": "r²SCAN, with Löwdin's projections of the states", "program": "our DFT code", "known_error": "In our tests on 61 crystals, our DFT code and VASP agreed within 0.05 eV on a centre and 1 point on a share nine times in ten, but another choice of orbitals often changes a share by 10 to 60% of itself, and typically moves a centre by 0.1 eV, or by 0.3 for an early metal's d and 0.7 for a metal's p."}, "notes": ["Our DFT code projects the states on free atoms' orbitals, made orthogonal by Löwdin's method, and our own script averages over energy, so counts and shares are approximate.", "A shell's centre is the mean energy of the middle 80% of its filled states, over all its element's atoms, and its marks are the means around their 10% and 90% points. Its count includes its share of the bonds, so a formally empty shell has one too.", "In our tests against measurement (in arXiv:1505.05245 and arXiv:2007.11150), r²SCAN put the d states of Zn and Cd 1.6 to 3.2 eV too high.", "Energies are from the Fermi level, and states are counted down to −17 eV. A shell may have gaps between its marks, so its centre is a mean and needn't be a level. Weight in a distant band can pull a mark far out, and the centre too.", "Densities of states are of both spins, and are converged to about 5%, except beside narrow peaks and in dips. Those at the Fermi level are averaged over about 0.1 eV, so beside a steep edge they take in its tail.", "The rest of the states lies in shells that aren't named, such as most elements' outer s, or in no orbital, as between the atoms. Most metals' empty p shells aren't projected on, so their neighbours' counts and shares take in part of that weight.", "These states are calculated without spin–orbit coupling, which would split Sn 5p.", "The remaining notes are on the crystal's structure and ground state.", "r²SCAN puts grey tin, the reference for Sn, about 0.1 eV per atom too far below white tin, the metal (against the real difference in Mehl et al., arXiv:2010.07168). So a metal's formation energy can be about 0.1 eV too high for each Sn atom, as our fit to measured intermetallics also finds, with a wide scatter. That changes its energy above the hull only where elemental Sn is a competing phase."], "values": {"filled_shells": {"Zn 3d": {"electrons_per_atom": 9.9, "centre_eV": -7.87, "lower_mark_eV": -8.2, "upper_mark_eV": -7.4}, "Ga 4s": {"electrons_per_atom": 1.3, "centre_eV": -5.74, "lower_mark_eV": -9.9, "upper_mark_eV": -1.4}, "Ga 4p": {"electrons_per_atom": 2.0, "centre_eV": -3.96, "lower_mark_eV": -9.0, "upper_mark_eV": -0.6}, "Sn 5s": {"electrons_per_atom": 1.5, "centre_eV": -6.37, "lower_mark_eV": -10.1, "upper_mark_eV": -1.7}, "Sn 5p": {"electrons_per_atom": 2.2, "centre_eV": -3.34, "lower_mark_eV": -8.3, "upper_mark_eV": -0.6}}, "states_at_the_fermi_level_per_eV_per_atom": 0.37, "mean_states_per_eV_per_atom_in_ranges_from_the_fermi_level": {"−1.5 to 0 eV": 0.38, "−0.3 to 0 eV": 0.4, "0 to 0.3 eV": 0.34, "0 to 1.5 eV": 0.37}, "shares_at_the_fermi_level_percent": {"Ga 4p": 56, "Sn 5p": 17, "Ga 4s": 16, "Sn 5s": 4, "Zn 3d": 1, "the rest": 7}, "states_at_the_fermi_level_per_eV_per_atom_of_its_element": {"Zn 3d": 0.013, "Ga 4s": 0.087, "Ga 4p": 0.31, "Sn 5s": 0.086, "Sn 5p": 0.38}}, "structure": {"cell": {"a": 14.446, "b": 5.83, "c": 6.119, "beta": 111.55}, "sites": [["Zn", "4i", 0.0515, 0, 0.7334], ["Ga", "4g", 0, 0.2815, 0], ["Ga", "4i", 0.1814, 0, 0.1998], ["Ga", "8j", 0.1138, 0.28, 0.4757], ["Sn", "4i", 0.2662, 0, 0.8401]], "relaxed_in": "r²SCAN", "starting_structure": "a calculated one from the Alexandria database"}, "ground_state": {"method": "r²SCAN", "program": "our DFT code", "energy_above_hull_meV_per_atom": 147, "magnetic_order": "none"}, "notes_on_the_results": {"notes": ["Within 1.5 eV of the Fermi level the density of states, per eV and atom and averaged over about 0.1 eV, is highest (0.40) at −0.15 eV. Within 1.5 eV of the Fermi level it is lowest (0.34) at +0.15 eV."]}, "run_times": {"this_property": ["Our DFT code, r²SCAN single point with density of states (12 atoms, 294 k-points, 12×12×12 k-mesh for the density of states): 56 s on 16 vCPUs (AMD EPYC)."]}}